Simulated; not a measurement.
{"formula": "Si3N4", "crystal": "β-Si3N4", "space_group": "P6_3/m", "property": "how much a point defect lowers the lattice thermal conductivity", "of": {"defect": "H on N's site", "site": "2c (0.3333, 0.6667, 0.25)", "charge": 0, "unpaired_electrons": 0, "guest's_distance_from_that_site_in_r²SCAN_Å": 0.69, "masses_amu": {"H": 1.0, "N": 14.0}, "1e20_per_cm3_as_percent_of_the_atoms": 0.1}, "series": ["Defects on N's site in β-Si3N4, at a charge of 0, as scatterers of heat", "H on N's site in β-Si3N4, at each charge, as a scatterer of heat", "H on N's site in different crystals, at a charge of 0, as a scatterer of heat"], "method": {"programs": "VASP 6.6.1 for the forces, phono3py 4.13 for three-phonon scattering and the Boltzmann equation, FourPhonon 1.3 for four-phonon scattering, and our own scripts for the sum over the three lowest branches, isotope scattering (by Tamura's formula), relaxations, force constants and T-matrix", "steps": ["The defect's spin and starting structure were taken from a separate search of ours in VASP, among several structures. By that search's energies in r²SCAN, set against HSE06's band edges, this is its stable charge for Fermi levels from 2.11 to 4.46 eV above the valence-band top, in a gap of 5.77 eV.", "It was relaxed in r²SCAN in supercells of 84 and 210 sites, and from r²SCAN's structure in HSE06 and in PBEsol in 84, each at that method's own lattice constants. Its distances and stretching constants are given for the large supercell in r²SCAN, and for the small one in the other two.", "In each of those, force constants were calculated for the guest and its first neighbours, and for any far-moved or spin-bearing atoms and their neighbours, by moves of ±0.02 Å, with symmetry used for equivalent atoms. In r²SCAN's small supercell that was done for the nearest 21 atoms, out to about the second neighbours, and every method takes the outer ones' part from there. HSE06 and PBEsol take the change from the small supercell to the large one from r²SCAN. Further out, to about 9 Å, the change in the force constants comes from the defect's strain and the pure crystal's third-order constants.", "Each phonon's rate of scattering is the T-matrix's, which holds to all orders for one defect in an endless crystal (after Mingo and others, 2010). It's averaged over the defect's orientations, multiplied by the concentration, and added to the phonon's other rates. A rate that is given for a frequency is a weighted mean over the phonons within about 12% of it, each scaled to it as the fourth power (or within about 20% and as the square, for the pure crystal's). So near a sharp resonance it can be far from the rate at that very frequency. Mass and bonds interfere, so their separate parts don't add up to the whole. A resonance here is a frequency at which one scattering channel's phase shift rises through an odd multiple of π/2, where that channel scatters as strongly as it can. It may be sharp or very broad, and is counted only if the shift goes on by at least 0.1π before it falls back. The shifts are found with the crystal's spectrum smoothed over about 0.2% of its highest frequency, so a resonance that needs a sharper feature of that spectrum, such as a flat band's edge, isn't counted. In 200 tests on coarser grids of frequencies and wavevectors, 96% gave the same result within 3%. In the others the lowest resonance moved by up to 60%, or was found on only one grid.", "The pure crystal was relaxed in each method, at 0 K and with no thermal expansion. HSE06's was relaxed in r²SCAN with the hybrid's change in the forces and stress added, as found in a supercell of 84 atoms.", "Its harmonic force constants come from moving each atom by ±0.02 Å, in r²SCAN in a supercell of 210 atoms. HSE06's and PBEsol's are those, plus the method's own difference from r²SCAN in 84 atoms. Each supercell has one k-point, away from Γ, and a cutoff of 420 eV. The dipoles' long-range part has VASP's Born charges in PBEsol, and the electronic permittivity in r²SCAN from our DFT code. It's multiplied by 1.01 in HSE06 and 0.93 in PBEsol, as fitted to their distant force constants.", "Its third- and fourth-order constants were fitted to the forces in small, randomly shaken supercells, in r²SCAN and in PBEsol. HSE06 has no fit of its own. It takes r²SCAN's, with the third order multiplied by 1.01, the ratio of the two methods' cubic forces in one shaken supercell.", "The conductivity is the lattice's alone, with three-phonon, four-phonon and natural isotope scattering, and is a mean over directions unless one is named. Relaxation times were summed over a mesh of 1,701 wavevectors, except in the three lowest branches, which our own script summed over 6,000 distinct ones that crowd towards Γ. There the three- and four-phonon rates are interpolated, with the three-phonon ones near Γ calculated on meshes two and four times as fine. For longer waves than were calculated, both are taken to fall as the square of the frequency. What the full solution of the Boltzmann equation adds to the relaxation times' result was taken from a mesh of 275 wavevectors, and the tunnelling between branches was added."], "known_error": "This method missed our pass mark against measurements at 300 K. For 11 impurities that give few free carriers, r²SCAN's added thermal resistivity is typically off by a factor of 1.6, either way, where the mark was 1.5. The worst three are off by 2.5 to 3, and the conductivity itself typically by 22%. Of 21 pairs of their samples that differ clearly, 15 are in the right order. A twelfth impurity gave no result. The change in the force constants is cut off beyond the nearest atoms, in every method alike. Against r²SCAN's own forces for a frozen sound wave, on ten dopants, that put the bonds' part of the scattering off by about 10% in the middle of the acoustic band, and by a typical factor of 1.5 (2.7 at worst) at the lowest frequencies tested, either way. Against published calculations of 12 defects, r²SCAN's added resistivity is within 40% for nine. For three shallow dopants it's about two to four times smaller than theirs, which we haven't explained."}, "results": {"r²SCAN": {"mean_conductivity_at_300_K_W_per_m_K": {"pure": 208, "1e17 per cm³": 207, "1e18 per cm³": 202, "1e19 per cm³": 166, "1e20 per cm³": 79.7, "1e21 per cm³": 26.8}, "defects_per_cm3_that_lower_it_by": {"a tenth": 4e+18, "half": 5.3e+19}, "with_1e20_defects_per_cm3": {"fall_at_300_K_percent": 62, "added_thermal_resistivity_at_300_K_m_K_per_kW": 7.7, "conductivity_at_300_K_with_part_of_the_scattering_W_per_m_K": {"the change of mass alone": 195, "the change of the bonds alone": 84.0}, "other_conductivities_W_per_m_K": {"across c, at 300 K": {"pure": 143, "with_defects": 57.3}, "along c, at 300 K": {"pure": 337, "with_defects": 125}, "at 200 K": {"pure": 395, "with_defects": 108}, "at 400 K": {"pure": 137, "with_defects": 64.5}, "at 600 K": {"pure": 80.8, "with_defects": 47.4}, "with boundaries that limit free paths to 20 nm, at 300 K": {"pure": 25.1, "with_defects": 17.8}, "with boundaries that limit free paths to 100 nm, at 300 K": {"pure": 66.8, "with_defects": 32.7}, "with boundaries that limit free paths to 1000 nm, at 300 K": {"pure": 143, "with_defects": 50.1}}, "below_which_half_of_the_heat_is_carried_by_relaxation_times_at_300_K": {"frequency_THz": {"pure": 5.0}, "free_path_nm": {"pure": 260}}, "mean_scattering_rates_of_phonons_at_300_K_per_ns": {"2 THz": {"by_their_mass_alone": 0.026, "in_the_pure_crystal": 5.8}, "3 THz": {"by_their_mass_alone": 0.17, "in_the_pure_crystal": 13}, "4 THz": {"by_their_mass_alone": 0.33, "in_the_pure_crystal": 17}, "6 THz": {"by_their_mass_alone": 2.1, "in_the_pure_crystal": 37}, "8 THz": {"by_their_mass_alone": 9.1, "in_the_pure_crystal": 52}, "12 THz": {"by_their_mass_alone": 16, "in_the_pure_crystal": 86}}}, "lowest_resonance": {"frequency_THz": 4.8}, "the_guest's_neighbours": [{"to": "1 Si", "distance_Å": 1.42, "stretching_constant_eV_per_Å2": 19.6}, {"to": "1 Si", "distance_Å": 2.04, "stretching_constant_eV_per_Å2": -0.1}, {"to": "1 Si", "distance_Å": 2.14, "stretching_constant_eV_per_Å2": 0.6}, {"to": "1 N", "distance_Å": 2.4, "stretching_constant_eV_per_Å2": 2.2}, {"to": "2 N", "distance_Å": 2.48, "stretching_constant_eV_per_Å2": 1.9}], "N's_neighbours_in_the_pure_crystal": [{"to": "3 Si", "distance_Å": 1.73, "stretching_constant_eV_per_Å2": 16.2}], "principal_stiffnesses_against_moving_that_atom_alone_eV_per_Å2": {"H": [1.9, 2.9, 23.5], "N in the pure crystal": [10.6, 39.2, 39.2]}}, "HSE06": {"mean_conductivity_at_300_K_W_per_m_K": {"pure": 207, "1e17 per cm³": 207, "1e18 per cm³": 202, "1e19 per cm³": 167, "1e20 per cm³": 82.8, "1e21 per cm³": 28.6}, "defects_per_cm3_that_lower_it_by": {"a tenth": 4.3e+18, "half": 5.7e+19}, "with_1e20_defects_per_cm3": {"fall_at_300_K_percent": 60, "added_thermal_resistivity_at_300_K_m_K_per_kW": 7.3, "conductivity_at_300_K_with_part_of_the_scattering_W_per_m_K": {"the change of mass alone": 194, "the change of the bonds alone": 85.0}, "other_conductivities_W_per_m_K": {"across c, at 300 K": {"pure": 143, "with_defects": 61.3}, "along c, at 300 K": {"pure": 336, "with_defects": 126}, "at 200 K": {"pure": 391, "with_defects": 113}, "at 400 K": {"pure": 137, "with_defects": 66.7}, "at 600 K": {"pure": 81.0, "with_defects": 48.7}, "with boundaries that limit free paths to 20 nm, at 300 K": {"pure": 25.3, "with_defects": 17.9}, "with boundaries that limit free paths to 100 nm, at 300 K": {"pure": 67.2, "with_defects": 33.3}, "with boundaries that limit free paths to 1000 nm, at 300 K": {"pure": 143, "with_defects": 51.8}}, "below_which_half_of_the_heat_is_carried_by_relaxation_times_at_300_K": {"frequency_THz": {"pure": 5.0}, "free_path_nm": {"pure": 260}}, "mean_scattering_rates_of_phonons_at_300_K_per_ns": {"2 THz": {"by_their_mass_alone": 0.026, "in_the_pure_crystal": 6.0}, "3 THz": {"by_their_mass_alone": 0.17, "in_the_pure_crystal": 13}, "4 THz": {"by_their_mass_alone": 0.33, "in_the_pure_crystal": 17}, "6 THz": {"by_their_mass_alone": 2.1, "in_the_pure_crystal": 37}, "8 THz": {"by_their_mass_alone": 9.4, "in_the_pure_crystal": 53}, "12 THz": {"by_their_mass_alone": 16, "in_the_pure_crystal": 86}}}, "lowest_resonance": {"frequency_THz": 5.0}, "the_guest's_neighbours": [{"to": "1 Si", "distance_Å": 1.42, "stretching_constant_eV_per_Å2": 20.1}, {"to": "1 Si", "distance_Å": 2.05, "stretching_constant_eV_per_Å2": 0.1}, {"to": "1 Si", "distance_Å": 2.14, "stretching_constant_eV_per_Å2": 0.7}, {"to": "1 N", "distance_Å": 2.4, "stretching_constant_eV_per_Å2": 2.2}, {"to": "2 N", "distance_Å": 2.48, "stretching_constant_eV_per_Å2": 1.9}], "N's_neighbours_in_the_pure_crystal": [{"to": "3 Si", "distance_Å": 1.73, "stretching_constant_eV_per_Å2": 16.6}], "principal_stiffnesses_against_moving_that_atom_alone_eV_per_Å2": {"H": [1.8, 3.0, 24.2], "N in the pure crystal": [10.7, 40.0, 40.0]}}, "PBEsol": {"mean_conductivity_at_300_K_W_per_m_K": {"pure": 165, "1e17 per cm³": 164, "1e18 per cm³": 160, "1e19 per cm³": 133, "1e20 per cm³": 65.9, "1e21 per cm³": 22.1}, "defects_per_cm3_that_lower_it_by": {"a tenth": 4.2e+18, "half": 5.8e+19}, "with_1e20_defects_per_cm3": {"fall_at_300_K_percent": 60, "added_thermal_resistivity_at_300_K_m_K_per_kW": 9.1, "conductivity_at_300_K_with_part_of_the_scattering_W_per_m_K": {"the change of mass alone": 155, "the change of the bonds alone": 70.3}, "other_conductivities_W_per_m_K": {"across c, at 300 K": {"pure": 113, "with_defects": 48.1}, "along c, at 300 K": {"pure": 267, "with_defects": 101}, "at 200 K": {"pure": 306, "with_defects": 87.6}, "at 400 K": {"pure": 110, "with_defects": 53.5}, "at 600 K": {"pure": 65.5, "with_defects": 39.2}, "with boundaries that limit free paths to 20 nm, at 300 K": {"pure": 23.3, "with_defects": 16.6}, "with boundaries that limit free paths to 100 nm, at 300 K": {"pure": 59.0, "with_defects": 29.6}, "with boundaries that limit free paths to 1000 nm, at 300 K": {"pure": 118, "with_defects": 43.7}}, "below_which_half_of_the_heat_is_carried_by_relaxation_times_at_300_K": {"frequency_THz": {"pure": 4.9}, "free_path_nm": {"pure": 210}}, "mean_scattering_rates_of_phonons_at_300_K_per_ns": {"2 THz": {"by_their_mass_alone": 0.031, "in_the_pure_crystal": 7.8}, "3 THz": {"by_their_mass_alone": 0.19, "in_the_pure_crystal": 17}, "4 THz": {"by_their_mass_alone": 0.36, "in_the_pure_crystal": 21}, "6 THz": {"by_their_mass_alone": 2.2, "in_the_pure_crystal": 45}, "8 THz": {"in_the_pure_crystal": 66}, "12 THz": {"by_their_mass_alone": 25}}}, "lowest_resonance": {"frequency_THz": 4.6}, "the_guest's_neighbours": [{"to": "1 Si", "distance_Å": 1.44, "stretching_constant_eV_per_Å2": 18.2}, {"to": "1 Si", "distance_Å": 2.03, "stretching_constant_eV_per_Å2": 0.1}, {"to": "1 Si", "distance_Å": 2.12, "stretching_constant_eV_per_Å2": 0.7}, {"to": "1 N", "distance_Å": 2.42, "stretching_constant_eV_per_Å2": 1.8}, {"to": "2 N", "distance_Å": 2.51, "stretching_constant_eV_per_Å2": 1.6}], "N's_neighbours_in_the_pure_crystal": [{"to": "3 Si", "distance_Å": 1.73, "stretching_constant_eV_per_Å2": 16.2}], "principal_stiffnesses_against_moving_that_atom_alone_eV_per_Å2": {"H": [1.4, 2.6, 21.7], "N in the pure crystal": [9.2, 37.8, 37.8]}}}, "structure": {"host": {"cell_in_Å": {"r²SCAN": {"a": 7.605, "c": 2.906}, "HSE06": {"a": 7.598, "c": 2.902}, "PBEsol": {"a": 7.626, "c": 2.911}}, "sites_in_r²SCAN": [["Si", "6h", 0.1754, 0.406, 0.25], ["N", "2c", 0.3333, 0.6667, 0.25], ["N", "6h", 0.3303, 0.299, 0.25]], "starting_structure": "a measured one from the Crystallography Open Database"}, "the_guest's_place_in_r²SCAN_as_fractions_of_the_cell": [0.282, 0.561, 0.251], "nearby_atoms_in_r²SCAN_in_Å_from_the_guest_with_x_along_a_and_y_in_the_plane_of_a_and_b": [["H", 0.0, 0.0, 0.0], ["Si", -0.22, -1.41, 0.0], ["Si", 1.39, 1.5, 0.0], ["Si", -1.15, 1.81, 0.0], ["N", 1.39, -1.96, 0.0], ["N", -1.02, -1.71, 1.49], ["N", -1.02, -1.7, -1.49], ["N", -2.6, 0.69, 0.0], ["N", 2.31, 0.91, 1.4], ["N", 2.31, 0.91, -1.4], ["N", -0.04, 0.67, 2.81], ["N", -0.04, 0.67, -2.82], ["Si", -0.22, -1.07, -2.89], ["Si", -0.22, -1.07, 2.89]]}, "notes": {"on all the methods": ["These values are for this defect alone, spread at random, with no clusters or precipitates. The higher concentrations may be far more than the crystal can dissolve.", "In r²SCAN the guest has moved 0.7 Å off the site of the N that it replaces, so it isn't a plain substitution.", "In r²SCAN the defect has less symmetry in the small supercell than in the large one. So where HSE06 and PBEsol split neighbours or stiffnesses that are alike in r²SCAN, that's probably their small supercell's doing.", "Spin–orbit coupling is left out.", "In r²SCAN, the added resistivity at 1e20 per cm³ changes by 1.3% without the finest mesh of wavevectors, by relaxation times, and by 2.6% if the second neighbours' own force constants come from the strain alone.", "Our conductivity of pure β-Si3N4 is about twice the measured one in r²SCAN and HSE06, and 1.5 times in PBEsol. Li and others (1999) found 69 W/(m K) across c and 180 along it, in single grains of a ceramic, and Tatsumi, Togo and Tanaka (arXiv:1612.08480), who quote that, calculated nearly the same. We haven't explained the gap, though fresh force constants in PBEsol gave our own value again within 5%. So our conductivities, and the shares by which defects lower them, may be much too high.", "The pure crystal's own force constants and scattering rates were calculated once beforehand, in 600 core-hours, which the runs below leave out."], "on r²SCAN": ["The guest is held so loosely that it would move by 0.19 Å (root mean square) along its softest direction at 300 K, against 0.07 Å in the pure crystal. Harmonic force constants describe that poorly, so these values are rough."], "on HSE06": ["The guest is held so loosely that it would move by 0.20 Å (root mean square) along its softest direction at 300 K, against 0.07 Å in the pure crystal. Harmonic force constants describe that poorly, so these values are rough."], "on PBEsol": ["The guest is held so loosely that it would move by 0.23 Å (root mean square) along its softest direction at 300 K, against 0.07 Å in the pure crystal. Harmonic force constants describe that poorly, so these values are rough."]}, "run_times": ["r²SCAN relaxation in VASP (84 atoms): 544 s on 16 vCPUs (AMD EPYC).", "r²SCAN force constants in VASP, 3 runs (84 atoms): 1,296 to 2,062 s each on 16 vCPUs (AMD EPYC, Intel Xeon).", "the change in the force constants, and the supercell's stability, 4 runs: 2 s each on 4 vCPUs (AMD EPYC, Intel Xeon).", "r²SCAN relaxation in VASP (210 atoms): 1,049 s on 32 vCPUs (AMD EPYC).", "r²SCAN force constants in VASP, 6 runs (210 atoms): 949 to 1,553 s each on 32 vCPUs (AMD EPYC, Intel Xeon).", "the T-matrix, and the Boltzmann equation in phono3py, 3 runs: 121 to 181 s each on 16 vCPUs (AMD EPYC, Intel Xeon).", "the scattering's phase shifts, for any resonances, 3 runs: 68 to 90 s each on 16 vCPUs (AMD EPYC, Intel Xeon).", "HSE06 relaxation in VASP (84 atoms): 459 s on 16 vCPUs (Intel Xeon).", "HSE06 force constants in VASP, 4 runs (84 atoms): 834 to 1,622 s each on 16 vCPUs (AMD EPYC, Intel Xeon).", "PBEsol relaxation in VASP (84 atoms): 106 s on 16 vCPUs (Intel Xeon).", "PBEsol force constants in VASP (84 atoms): 923 s on 16 vCPUs (AMD EPYC)."]}